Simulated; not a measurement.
{"material": "amorphous Si₉₀Ba₁₀ oxide", "nominal_atomic_percent": {"Ba": 3.45, "O": 65.52, "Si": 31.03}, "how_its_cells_were_made": "The learned potential PET-MAD-S 1.6 cooled 6 melts of about 100 atoms (starting temperature 4300 to 4500 K) at 94 to 98 K/ps, with its pressure corrected to DFT's, to 45% of their starting temperature, and then to 300 K in a few ps. VASP, in r²SCAN+rVV10 without spin, then relaxed each glass's atoms and volume at 0 K. Springs kept the hot anions from pairing. So fast a quench leaves more disorder than a real glass has, and the composition may really crystallise or unmix.", "cell": "Number 4 of 6. One cell's values scatter about the glass's.", "atoms_in_the_cell": {"Ba": 4, "O": 66, "Si": 31}, "structure": {"method": "A learned potential's quench, last relaxed in r²SCAN+rVV10 by our DFT code.", "cubic_cell_side_angstrom": 11.704, "positions_angstrom": {"Ba": [[9.47, 9.71, 0.3], [2.98, 0.5, 5.96], [0.63, 1.31, 2.6], [1.79, 10.42, 11.4]], "O": [[5.33, 0.05, 4.55], [2.74, 6.8, 1.86], [9.42, 9.97, 5.84], [4.42, 0.94, 2.36], [5.49, 9.13, 4.97], [11.51, 9.42, 9.91], [1.15, 11.38, 4.58], [5.28, 9.87, 9.99], [0.58, 5.28, 2.31], [7.83, 5.82, 4.73], [9.51, 4.72, 10.15], [3.02, 3.61, 10.02], [5.8, 6.19, 6.42], [10.04, 9.69, 3.31], [10.38, 1.47, 9.59], [10.75, 2.57, 0.39], [10.18, 7.66, 5.07], [4.63, 11.57, 0.03], [8.35, 3.75, 0.67], [8.88, 1.12, 0.11], [5.18, 2.51, 9.45], [7.61, 6.06, 11.48], [6.21, 1.2, 7.62], [11.25, 11.65, 0.01], [4.56, 2.54, 0.3], [2.37, 1.07, 0.67], [10.99, 6.91, 9.87], [2.35, 2.48, 4.61], [2.21, 4.76, 0.4], [7.01, 1.42, 2.99], [10.33, 8.34, 7.71], [8.31, 3.28, 4.41], [3.47, 8.37, 9.09], [7.06, 10.17, 0.24], [4.92, 2.72, 4.14], [8.02, 7.73, 6.55], [0.67, 8.73, 4.21], [9.75, 5.06, 3.03], [5.29, 6.49, 1.01], [3.82, 4.63, 5.45], [1.44, 10.28, 2.18], [10.81, 7.44, 2.47], [3.84, 8.41, 0.02], [5.38, 4.7, 10.81], [3.04, 9.67, 4.38], [1.12, 7.74, 8.16], [6.61, 0.35, 10.11], [4.56, 8.47, 2.6], [9.69, 2.93, 7.47], [9.51, 0.43, 4.15], [8.73, 0.51, 7.75], [9.4, 2.14, 2.58], [2.45, 6.15, 9.83], [3.31, 6.42, 7.31], [10.12, 4.7, 5.55], [6.83, 10.71, 6.47], [10.82, 5.2, 7.96], [0.46, 4.49, 10.11], [8.19, 5.18, 7.25], [7.87, 2.44, 9.28], [7.63, 1.24, 5.41], [5.64, 7.22, 10.21], [3.04, 4.37, 2.9], [10.13, 5.79, 0.65], [7.59, 10.34, 3.96], [3.87, 7.14, 4.83]], "Si": [[1.55, 10.05, 3.75], [2.56, 7.13, 8.54], [7.42, 6.24, 6.25], [2.0, 4.75, 10.51], [2.16, 5.29, 1.92], [9.15, 10.59, 4.35], [4.6, 8.45, 10.24], [9.2, 1.85, 8.55], [10.45, 1.2, 11.19], [8.98, 4.71, 4.39], [10.78, 5.86, 2.13], [7.41, 0.5, 6.79], [3.94, 1.12, 0.82], [4.23, 6.08, 6.01], [8.88, 5.06, 11.6], [4.51, 3.36, 10.62], [4.11, 7.53, 1.38], [5.48, 1.34, 3.49], [6.0, 6.08, 11.31], [10.89, 8.36, 3.8], [11.42, 8.19, 8.92], [3.49, 3.54, 4.27], [9.49, 8.42, 6.35], [10.9, 5.33, 9.56], [5.98, 10.9, 11.06], [8.38, 1.71, 3.93], [4.2, 8.58, 4.18], [6.47, 1.62, 9.16], [9.67, 4.49, 7.08], [6.32, 10.5, 4.95], [9.21, 2.44, 1.05]]}}, "density": {"method": "The volume that VASP's r²SCAN+rVV10 gave after the learned potential's quench.", "known_error": "It was 4% from the measured density (root mean square) in 45 oxide glasses and dense films.", "g_per_cm3": 2.56}, "thermal_conductivity": {"method": "Calculated by the harmonic theory of Allen and Feldman, in r²SCAN+rVV10 without spin, by our plane-wave PAW DFT code. That relaxed the cell's atoms again at its volume, to 0.003 eV/Å, and found its force constants by perturbation theory, at 500 eV and Γ. They were interpolated to 4×4×4 wavevectors, with the long-ranged forces of the Born charges. A mode's diffusivity sums its couplings to the others by the heat flux, and we gave that sum's delta function a Gaussian's standard deviation of 1.4 meV, which is four spacings of the lower half of the modes. The modes have Bose–Einstein statistics, and the structure is frozen at every temperature. Anharmonicity, the long free paths of sound waves, any electrons' heat and a film's interfaces are left out.", "known_error": "It usually reads low, and it failed its check on films. For about 55 bulk oxide glasses at room temperature, it gave a median 0.8 of the measured value, and 0.65 to 1.1 for eight in ten. About a quarter of those were measured as diffusivities, which we multiplied by our own heat capacities. For 19 oxide and nitride films the median was 0.8 too, but that range was 0.5 to 1.6, and it predicted the changes between one laboratory's films no better than assuming none. In–Zn and In–Ga–Zn oxides read 0.45 to 0.75, and no oxide of Hf or Zr could be checked. Other temperatures are nearly unchecked, and the cold values can be much lower still, as Si₃N₄'s was at 100 K.", "at_300_k_w_per_m_k": 0.823, "along_x_y_and_z_at_300_k_w_per_m_k": [0.801, 0.809, 0.858], "by_temperature_w_per_m_k": {"100 K": 0.435, "150 K": 0.587, "200 K": 0.692, "250 K": 0.767, "300 K": 0.823, "400 K": 0.9, "500 K": 0.948, "600 K": 0.979}}, "dielectric_response": {"method": "Perturbation theory in r²SCAN+rVV10 by our DFT code, on a shifted 2×2×2 mesh, with the ions' part from the harmonic modes at Γ. One soft mode can dominate that part in a cell.", "known_error": "These weren't themselves checked against measurements. In 356 oxide cells both constants were a median 2% above those of a method in VASP, whose static constant erred by about 25% against measured oxides. That one was 1.6 to 1.8 times too high for five of nine films with much La or Zr, and only 0.4 to 0.6 of the four highest measured constants, those of Nb₂O₅, SrTa₂O₆, LaLuO₃ and a bismuth borate.", "electronic_dielectric_constant": 2.22, "static_dielectric_constant": 5.0, "mean_born_charges_e": {"Ba": 2.47, "O": -1.64, "Si": 3.18}}, "run_times": ["r²SCAN+rVV10 relaxation, perturbation theory with a field and Allen–Feldman sums in our DFT code (101 atoms): 572 s on 16 vCPUs (AMD EPYC)."]}